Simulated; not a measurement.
{"formula": "CaNi2AsP", "space_group": "I4mm", "property": "plasma frequency and Fermi velocity", "method": {"name": "r²SCAN", "program": "The DFT code and BoltzTraP2 26.3.1", "known_error": "In our tests on 28 metals, its plasma frequencies missed the measured ones by 13% in the median and were mostly too high, most of all in the magnets Fe and FeSn, at 1.7 and 2.6 times the measured."}, "notes": ["BoltzTraP2 interpolated the bands from 264 irreducible k-points. The sums over the Fermi surface are at 300 K, without spin–orbit coupling. The plasma frequency is Drude's, unscreened. All electrons are taken to have one mean free path λ, which isn't calculated. Correlations that make electrons heavier are left out."], "values": {"plasma_frequency_eV": 4.57, "rms_fermi_velocity_1e5_m_per_s": 5.29, "resistivity_times_mean_free_path_1e-16_ohm_m2": 12.8, "lowest_plasma_frequency_eV": 4.26, "highest_plasma_frequency_eV": 5.13, "resistivity_times_mean_free_path_along_best_axis_1e-16_ohm_m2": 10.7, "resistivity_times_mean_free_path_along_worst_axis_1e-16_ohm_m2": 14.2}, "structure": {"cell": {"a": 3.961, "c": 9.684}, "sites": [["Ca", "2a", 0, 0, 0], ["Ni", "4b", 0, 0.5, 0.2418], ["As", "2a", 0, 0, 0.3746], ["P", "2a", 0, 0, 0.6323]], "relaxed_in": "r²SCAN", "starting_structure": "a calculated one from the Open Quantum Materials Database"}, "ground_state": {"method": "r²SCAN", "program": "dft", "energy_above_hull_meV_per_atom": 29, "magnetic_order": "none"}, "notes_on_the_results": {"notes": ["The plasma frequency is 4.26 eV in the ab plane and 5.13 along c, with a root mean square of 4.57. On their own k-mesh, these sums have 0.43 states per eV and atom at the Fermi level.", "The resistivity times λ is 14.2 × 10⁻¹⁶ Ω m² in the ab plane and 10.7 along c, with a harmonic mean of 12.8."]}, "run_times": {"this_property": ["r²SCAN single point with band energies, 3 runs (5 atoms, 576 k-points): from 12 s (bands at 100 k-points) to 25 s (bands at 320 k-points) on 4 vCPUs (AMD EPYC), summing to 57 s.", "BoltzTraP2, band interpolation and Boltzmann transport, 2 runs (5 atoms, 4 bands): 6 s (100 irreducible k-points) and 7 s (264 irreducible k-points) on 4 vCPUs (AMD EPYC).", "Together these used 4.7 vCPU-minutes."]}}